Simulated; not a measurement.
{"formula": "Ba4PdCu", "space_group": "P2/m", "property": "Bader charges", "method": {"name": "r²SCAN+rVV10, with Bader's analysis of the density", "program": "our DFT code", "known_error": "In our tests on over 100 crystals, our DFT code's and VASP's mean charges of an element differed by 0.01 e in the median, and by about 0.3 e at most, in perchlorates, where our DFT code's match a calculation with all the electrons."}, "notes": ["A Bader charge is not an oxidation state: in a salt it's usually smaller, and in an alloy it also counts how the atoms share the space.", "Our own script averages the atoms' charges, and gives any maximum of the density on a bond between two like atoms of a non-metal or metalloid to those atoms.", "Electrons between the atoms, as in an electride, count as an atom's unless the density has a maximum there."], "caution": "The crystal's structure or ground state is in some doubt; see the notes after the results.", "values": {"mean_charges_e": {"Ba": 0.78, "Pd": -1.66, "Cu": -1.41}, "mean_basin_volumes_Å3": {"Ba": 45.8, "Pd": 43.1, "Cu": 42.1}, "electrons_outside_the_atoms_per_formula_unit": 0.05}, "structure": {"cell": {"a": 7.763, "b": 4.611, "c": 8.042, "beta": 110.43}, "sites": [["Ba", "2m", 0.2362, 0, 0.7536], ["Ba", "2n", 0.239, 0.5, 0.241], ["Pd", "1a", 0, 0, 0], ["Cu", "1f", 0, 0.5, 0.5]], "relaxed_in": "r²SCAN+rVV10", "starting_structure": "a calculated one from the Alexandria database"}, "ground_state": {"method": "r²SCAN+rVV10", "program": "our DFT code", "energy_above_hull_meV_per_atom": 57, "magnetic_order": "ferromagnetic", "kind_of_order_is_decided_in_this_method": false}, "notes_on_the_results": {"notes": ["The density has maxima away from the nuclei, whose 0.05 electrons per formula unit belong to no atom.", "The remaining notes are on the crystal's structure and ground state.", "The magnetic order is undecided, since no order with opposed spins was tried. DFT often gives a metal weak moments that the real one lacks, so this one's may not be real."]}, "run_times": {"this_property": ["Our DFT code, r²SCAN+rVV10 single point with Bader charges (6 atoms, 336 k-points, spin-polarised): 71 s on 16 vCPUs (AMD EPYC)."]}}